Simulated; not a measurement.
{"series": "Ions by the loss of OSiMe3 from B(OSiMe3)X2, in the gas", "what_changes": "the ligand X", "about": "These values are gathered from the members' own records, and the series may have further members that aren't given here. A pair of members is compared in the methods that have both. The methods disagree on it if two put it in opposite orders, each by more than any stated margin, and it's otherwise too close to tell if one is within that margin. Signs are counted likewise. A percentage is null where the mean size is within the margin. Agreement between methods doesn't show that they're right.", "quantities": [{"quantity": "the threshold at 0 K of dissociative attachment, with the electron on what is lost, in eV", "methods_and_checks": ["A threshold is the least energy that an electron has to bring for the parts at rest, with no barrier or resonance calculated, and a negative one means that the step gives out energy. Single points in PySCF, in a triple-zeta basis with diffuse functions (quadruple zeta for CCSD(T)), on ωB97X-D3(BJ) structures, with a shared spin–orbit shift and, unless the value is vertical, zero-point energy. A member may never have been made. Each ion has the lowest form that any start reached. Other isomers weren't searched for, and may lie lower. Thresholds of attachment aren't checked against measurements."], "members": [{"member": "e⁻ + BH2(OSiMe3) → BH2 + OSiMe3⁻ (X = H)", "ωB97M-V": 3.68, "PBE0-D3(BJ)": 3.63, "r²SCAN-D4": 3.46, "B2GP-PLYP-D3(BJ)": 3.57, "CCSD(T)": 3.54}, {"member": "e⁻ + BMe2(OSiMe3) → BMe2 + OSiMe3⁻ (X = Me)", "ωB97M-V": 3.57, "PBE0-D3(BJ)": 3.47, "r²SCAN-D4": 3.3, "B2GP-PLYP-D3(BJ)": 3.48, "CCSD(T)": 3.46}, {"member": "e⁻ + BCl2(OSiMe3) → BCl2 + OSiMe3⁻ (X = Cl)", "ωB97M-V": 3.68, "PBE0-D3(BJ)": 3.56, "r²SCAN-D4": 3.37, "B2GP-PLYP-D3(BJ)": 3.57, "CCSD(T)": 3.51}], "agreement": {"margin": 0.05, "all methods": {"on_each_member's_sign": {"agree": 3, "disagree": 0}, "on_each_pair's_order": {"agree": 1, "disagree": 0, "too_close_to_tell": 2}}, "PBE0-D3(BJ) against ωB97M-V": {"on_each_member's_sign": {"agree": 3, "disagree": 0}, "on_each_pair's_order": {"agree": 2, "disagree": 0, "too_close_to_tell": 1}, "mean_difference": -0.09, "mean_absolute_difference_as_percent_of_the_mean_size": 2.5, "mean_absolute_difference_in_changes_between_members_as_percent_of_their_mean_size": 63.6}, "r²SCAN-D4 against ωB97M-V": {"on_each_member's_sign": {"agree": 3, "disagree": 0}, "on_each_pair's_order": {"agree": 2, "disagree": 0, "too_close_to_tell": 1}, "mean_difference": -0.267, "mean_absolute_difference_as_percent_of_the_mean_size": 7.3, "mean_absolute_difference_in_changes_between_members_as_percent_of_their_mean_size": 81.8}, "B2GP-PLYP-D3(BJ) against ωB97M-V": {"on_each_member's_sign": {"agree": 3, "disagree": 0}, "on_each_pair's_order": {"agree": 2, "disagree": 0, "too_close_to_tell": 1}, "mean_difference": -0.103, "mean_absolute_difference_as_percent_of_the_mean_size": 2.8, "mean_absolute_difference_in_changes_between_members_as_percent_of_their_mean_size": 18.2}, "CCSD(T) against ωB97M-V": {"on_each_member's_sign": {"agree": 3, "disagree": 0}, "on_each_pair's_order": {"agree": 1, "disagree": 0, "too_close_to_tell": 2}, "mean_difference": -0.14, "mean_absolute_difference_as_percent_of_the_mean_size": 3.8, "mean_absolute_difference_in_changes_between_members_as_percent_of_their_mean_size": 54.5}}}, {"quantity": "the threshold at 0 K of dissociative ionisation, in eV", "methods_and_checks": ["A threshold is the least energy that an electron has to bring for the parts at rest, with no barrier or resonance calculated, and a negative one means that the step gives out energy. Single points in PySCF, in a triple-zeta basis with diffuse functions (quadruple zeta for CCSD(T)), on ωB97X-D3(BJ) structures, with a shared spin–orbit shift and, unless the value is vertical, zero-point energy. A member may never have been made. Each ion has the lowest form that any start reached. Other isomers weren't searched for, and may lie lower. The check that follows covers only the members that are marked as within it. On 16 measured thresholds of dissociative ionisation (of halomethanes, three hydrides and three carbonyls), ωB97M-V is off by a mean of 0.25 eV (2.1%), which passes the limit of 3% that was set beforehand, as do its trends."], "members": [{"member": "e⁻ + BH2(OSiMe3) → BH2⁺ + OSiMe3 + 2 e⁻ (X = H)", "ωB97M-V": 14.74, "PBE0-D3(BJ)": 14.79, "r²SCAN-D4": 14.78, "B2GP-PLYP-D3(BJ)": 14.74, "CCSD(T)": 14.8}, {"member": "e⁻ + BMe2(OSiMe3) → BMe2⁺ + OSiMe3 + 2 e⁻ (X = Me)", "ωB97M-V": 12.33, "PBE0-D3(BJ)": 12.28, "r²SCAN-D4": 12.18, "B2GP-PLYP-D3(BJ)": 12.44, "CCSD(T)": 12.57}, {"member": "e⁻ + BCl2(OSiMe3) → BCl2⁺ + OSiMe3 + 2 e⁻ (X = Cl)", "ωB97M-V": 13.77, "PBE0-D3(BJ)": 13.74, "r²SCAN-D4": 13.62, "B2GP-PLYP-D3(BJ)": 13.83, "CCSD(T)": 13.9}], "agreement": {"margin": 0.05, "all methods": {"on_each_member's_sign": {"agree": 3, "disagree": 0}, "on_each_pair's_order": {"agree": 3, "disagree": 0}}, "PBE0-D3(BJ) against ωB97M-V": {"on_each_member's_sign": {"agree": 3, "disagree": 0}, "on_each_pair's_order": {"agree": 3, "disagree": 0}, "mean_difference": -0.01, "mean_absolute_difference_as_percent_of_the_mean_size": 0.3, "mean_absolute_difference_in_changes_between_members_as_percent_of_their_mean_size": 4.1}, "r²SCAN-D4 against ωB97M-V": {"on_each_member's_sign": {"agree": 3, "disagree": 0}, "on_each_pair's_order": {"agree": 3, "disagree": 0}, "mean_difference": -0.0867, "mean_absolute_difference_as_percent_of_the_mean_size": 0.8, "mean_absolute_difference_in_changes_between_members_as_percent_of_their_mean_size": 7.9}, "B2GP-PLYP-D3(BJ) against ωB97M-V": {"on_each_member's_sign": {"agree": 3, "disagree": 0}, "on_each_pair's_order": {"agree": 3, "disagree": 0}, "mean_difference": 0.0567, "mean_absolute_difference_as_percent_of_the_mean_size": 0.4, "mean_absolute_difference_in_changes_between_members_as_percent_of_their_mean_size": 4.6}, "CCSD(T) against ωB97M-V": {"on_each_member's_sign": {"agree": 3, "disagree": 0}, "on_each_pair's_order": {"agree": 3, "disagree": 0}, "mean_difference": 0.143, "mean_absolute_difference_as_percent_of_the_mean_size": 1.1, "mean_absolute_difference_in_changes_between_members_as_percent_of_their_mean_size": 7.5}}}, {"quantity": "the threshold at 0 K of dissociative attachment, with the electron on what remains, in eV", "methods_and_checks": ["A threshold is the least energy that an electron has to bring for the parts at rest, with no barrier or resonance calculated, and a negative one means that the step gives out energy. Single points in PySCF, in a triple-zeta basis with diffuse functions (quadruple zeta for CCSD(T)), on ωB97X-D3(BJ) structures, with a shared spin–orbit shift and, unless the value is vertical, zero-point energy. A member may never have been made. Each ion has the lowest form that any start reached. Other isomers weren't searched for, and may lie lower. Thresholds of attachment aren't checked against measurements."], "members": [{"member": "e⁻ + BH2(OSiMe3) → BH2⁻ + OSiMe3 (X = H)", "note": "The singlet of BH2⁻ lies too close to its triplet to be sure of its spin.", "ωB97M-V": 6.31, "PBE0-D3(BJ)": 5.96, "r²SCAN-D4": 5.75, "B2GP-PLYP-D3(BJ)": 6.39, "CCSD(T)": 6.33}, {"member": "e⁻ + BMe2(OSiMe3) → BMe2⁻ + OSiMe3 (X = Me)", "ωB97M-V": 6.41, "PBE0-D3(BJ)": 6.32, "r²SCAN-D4": 6.22, "B2GP-PLYP-D3(BJ)": 6.49, "CCSD(T)": 6.34}, {"member": "e⁻ + BCl2(OSiMe3) → BCl2⁻ + OSiMe3 (X = Cl)", "ωB97M-V": 5.14, "PBE0-D3(BJ)": 5.13, "r²SCAN-D4": 5.06, "B2GP-PLYP-D3(BJ)": 5.31, "CCSD(T)": 5.13}], "agreement": {"margin": 0.05, "all methods": {"on_each_member's_sign": {"agree": 3, "disagree": 0}, "on_each_pair's_order": {"agree": 2, "disagree": 0, "too_close_to_tell": 1}}, "PBE0-D3(BJ) against ωB97M-V": {"on_each_member's_sign": {"agree": 3, "disagree": 0}, "on_each_pair's_order": {"agree": 3, "disagree": 0}, "mean_difference": -0.15, "mean_absolute_difference_as_percent_of_the_mean_size": 2.5, "mean_absolute_difference_in_changes_between_members_as_percent_of_their_mean_size": 26.8}, "r²SCAN-D4 against ωB97M-V": {"on_each_member's_sign": {"agree": 3, "disagree": 0}, "on_each_pair's_order": {"agree": 3, "disagree": 0}, "mean_difference": -0.277, "mean_absolute_difference_as_percent_of_the_mean_size": 4.6, "mean_absolute_difference_in_changes_between_members_as_percent_of_their_mean_size": 37.8}, "B2GP-PLYP-D3(BJ) against ωB97M-V": {"on_each_member's_sign": {"agree": 3, "disagree": 0}, "on_each_pair's_order": {"agree": 3, "disagree": 0}, "mean_difference": 0.11, "mean_absolute_difference_as_percent_of_the_mean_size": 1.8, "mean_absolute_difference_in_changes_between_members_as_percent_of_their_mean_size": 7.1}, "CCSD(T) against ωB97M-V": {"on_each_member's_sign": {"agree": 3, "disagree": 0}, "on_each_pair's_order": {"agree": 2, "disagree": 0, "too_close_to_tell": 1}, "mean_difference": -0.02, "mean_absolute_difference_as_percent_of_the_mean_size": 0.6, "mean_absolute_difference_in_changes_between_members_as_percent_of_their_mean_size": 7.1}}}]}